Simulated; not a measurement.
{"formula": "V6GaGe", "space_group": "Pm-3", "property": "relaxed structure and formation energy", "method": {"name": "r²SCAN", "program": "dft", "known_error": "On magnetic metals in our tests, it missed measured formation enthalpies by 0.08 eV per atom and volumes by 2% on average. Its competing phases and elements may have used any of our builds. Put on one zero, their energies agreed within 0.13 meV per atom in nine of ten, but about one magnetic run in fifty ended in another state."}, "notes": ["A learned potential took the relaxation's first steps, and DFT finished it. No distortion of lower symmetry was looked for, except any that an order of spins or orbitals brings, so the crystal may be unstable against one.", "The hull is built from a list of measured and predicted phases of these elements, in the same method. Most of those were relaxed by a learned potential and then loosely by DFT, which in a few left the potential's cell as it was.", "In our tests the cohesive energies of 22 transition metals missed by 0.4 eV per atom on average, and a compound carries its elements' errors in proportion.", "The states at the Fermi level are averaged over about 0.1 eV.", "The formation energy is relative to bcc V, α-Ga and diamond Ge.", "Our list of phases has no other structure of this formula, so none was compared.", "The relaxed crystal is itself among the listed phases, one from the Materials Project."], "caution": "Some of these results are doubtful; see the notes after them.", "values": {"formation_energy_eV_per_atom": -0.306, "energy_above_hull_meV_per_atom": 25, "cohesive_energy_eV_per_atom": 4.65, "band_gap_eV": 0.0, "states_at_fermi_level_per_eV_per_atom": 1.18, "unenhanced_sommerfeld_coefficient_mJ_per_K2_per_mol_of_atoms": 2.78, "density_g_per_cm3": 6.86, "volume_Å3_per_atom": 13.55, "magnetic_order": "antiferromagnetic", "kind_of_order_is_decided_in_this_method": false, "net_moment_μB_per_formula_unit": 0.0, "dimensions_of_bonding": 3, "is_polar": false, "nearest_neighbours_Å": {"V–V": 2.37, "V–Ge": 2.66, "V–Ga": 2.67}, "neighbours": {"V": "10 V (1 at 2.37, 1 at 2.39 and 8 at 2.92 Å), 2 Ge at 2.66 Å and 2 Ga at 2.67 Å", "Ga": "12 V at 2.67 Å [icosahedron]", "Ge": "12 V at 2.66 Å [icosahedron]"}, "lowest_mixture_of_other_formulas": [{"formula": "V3Ga", "space_group": "Fm-3m", "share_of_atoms": 0.5, "formation_energy_eV_per_atom": -0.278, "structure_is_from": "our own calculations"}, {"formula": "V3Ge", "space_group": "Pm-3n", "share_of_atoms": 0.5, "formation_energy_eV_per_atom": -0.384, "structure_is_from": "the Materials Project"}], "energy_above_that_mixture_meV_per_atom": 25}, "structure": {"cell": {"a": 4.768}, "sites": [["V", "6f", 0.251, 0, 0.5], ["Ga", "1a", 0, 0, 0], ["Ge", "1b", 0.5, 0.5, 0.5]], "relaxed_in": "r²SCAN", "before_relaxation": {"source": "a calculated one from the Materials Project", "space_group": "Pm-3", "cell": {"a": 4.75}, "sites": [["V", "6f", 0.2518, 0, 0.5], ["Ga", "1a", 0, 0, 0], ["Ge", "1b", 0.5, 0.5, 0.5]]}}, "notes_on_the_results": {"notes": ["The magnetic order is undecided, since the lowest states are too close to rank with confidence. DFT often gives a metal weak moments that the real one lacks, so this one's may not be real.", "In its magnetic order, a distortion shifts atoms by up to 0.01 Å, which is averaged out in the structure that is given."]}, "run_times": {"relaxation_and_ground_state": ["The learned potential PET-OMat, first guess at the structure, which DFT may not use (8 atoms): 7 s on 4 vCPUs (Intel Xeon).", "r²SCAN single point, 10 runs (8 atoms): from 6 s (5×5×5 k-mesh, spin-polarised) to 41 s (432 k-points, spin-polarised, light settings) on 4 vCPUs (AMD EPYC), summing to 3.2 min.", "r²SCAN single point, 6 runs (spin-polarised): from 9 s (16 atoms, 6×6×6 k-mesh, light settings) to 39 s (16 atoms, 432 k-points) on 16 vCPUs (AMD EPYC), summing to 1.8 min.", "r²SCAN relaxation, 3 runs (spin-polarised): from 9 s (8 atoms, 432 k-points, 4 steps) to 40 s (16 atoms, 180 k-points, 6 steps) on 16 vCPUs (AMD EPYC), summing to 60 s.", "r²SCAN single point with band energies (16 atoms, 432 k-points, bands at 171 k-points, spin-polarised): 71 s on 16 vCPUs (AMD EPYC).", "Together these used 77 vCPU-minutes."]}}